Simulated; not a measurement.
{"formula": "PtAu7", "space_group": "Fm-3m", "property": "relaxed structure and formation energy", "method": {"name": "r²SCAN", "program": "dft", "known_error": "On alloys and other crystals with few anions or none in our tests, it missed measured formation enthalpies by 0.05 eV per atom and volumes by 1.5% on average. Its competing phases and elements may have used any of our builds. Put on one zero, their energies agreed within 0.13 meV per atom in nine of ten, but about one magnetic run in fifty ended in another state."}, "notes": ["A learned potential took the relaxation's first steps, and DFT finished it. No distortion of lower symmetry was looked for, except any that an order of spins or orbitals brings, so the crystal may be unstable against one.", "The values with spin–orbit coupling rest on a further run, with no atom moved. All the others leave it out.", "The hull is built from a list of measured and predicted phases of these elements, in the same method. Most of those were relaxed by a learned potential and then loosely by DFT, which in a few left the potential's cell as it was.", "In our tests the cohesive energies of 22 transition metals missed by 0.4 eV per atom on average, and a compound carries its elements' errors in proportion.", "The states at the Fermi level are averaged over about 0.1 eV.", "A label such as Au1 counts that element's sites, in the structure's order.", "The formation energy is relative to fcc Pt and fcc Au.", "Our list of phases has no other structure of this formula, so none was compared."], "values": {"formation_energy_eV_per_atom": 0.004, "energy_above_hull_meV_per_atom": 4, "cohesive_energy_eV_per_atom": 3.7, "band_gap_eV": 0.0, "states_at_fermi_level_per_eV_per_atom": 0.26, "unenhanced_sommerfeld_coefficient_mJ_per_K2_per_mol_of_atoms": 0.62, "density_g_per_cm3": 19.0, "volume_Å3_per_atom": 17.2, "magnetic_order": "none", "formation_energy_with_spin_orbit_eV_per_atom": 0.004, "band_gap_with_spin_orbit_eV": 0.0, "states_at_fermi_level_with_spin_orbit_per_eV_per_atom": 0.29, "dimensions_of_bonding": 3, "is_polar": false, "nearest_neighbours_Å": {"Au–Au": 2.9, "Pt–Au": 2.9}, "neighbours": {"Pt": "12 Au at 2.90 Å [cuboctahedron]", "Au1": "12 Au at 2.90 Å [cuboctahedron]", "Au2": "2 Pt at 2.90 Å and 10 Au at 2.90 Å [cuboctahedron]"}, "lowest_mixture_of_other_formulas": [{"formula": "Au", "share_of_atoms": 0.875}, {"formula": "Pt", "share_of_atoms": 0.125}], "energy_above_that_mixture_meV_per_atom": 4}, "structure": {"cell": {"a": 8.195}, "sites": [["Pt", "4a", 0, 0, 0], ["Au", "4b", 0.5, 0.5, 0.5], ["Au", "24d", 0, 0.25, 0.25]], "relaxed_in": "r²SCAN", "before_relaxation": {"source": "a calculated one from the Alexandria database", "space_group": "Fm-3m", "cell": {"a": 8.279}, "sites": [["Pt", "4a", 0, 0, 0], ["Au", "4b", 0.5, 0.5, 0.5], ["Au", "24d", 0, 0.25, 0.25]]}}, "notes_on_the_results": {"notes": ["The relaxed crystal is itself among the listed phases, one from Alexandria.", "No lower state came from starting with parallel spins."]}, "run_times": {"relaxation_and_ground_state": ["The learned potential PET-MAD, first guess at the structure, which DFT may not use (8 atoms): 14 s on 4 vCPUs (AMD EPYC).", "r²SCAN single point, 5 runs (8 atoms): from 4 s (4×4×4 k-mesh, spin-polarised) to 8 s (9×9×9 k-mesh) on 4 vCPUs (Intel Xeon), summing to 31 s.", "r²SCAN relaxation (8 atoms, 7×7×7 k-mesh, 5 steps): 8 s on 4 vCPUs (Intel Xeon).", "r²SCAN single point with band energies (8 atoms, 7×7×7 k-mesh, bands at 72 k-points): 8 s on 4 vCPUs (AMD EPYC).", "r²SCAN single point with density of states (8 atoms, 5×5×5 k-mesh, 10×10×10 k-mesh for the density of states): 8 s on 4 vCPUs (Intel Xeon Platinum 8488C).", "r²SCAN+SOC single point with density of states (8 atoms, 5×5×5 k-mesh, 10×10×10 k-mesh for the density of states): 7 s on 16 vCPUs (AMD EPYC).", "Together these used 6.5 vCPU-minutes."]}}